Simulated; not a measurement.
{"formula": "Ca2Pd3Ga5", "space_group": "Ibam", "property": "optical response and colour of a metal", "method": {"name": "r²SCAN", "program": "dft", "known_error": "In our tests on 21 metals, its reflectance near 633 nm missed the measured one by 4 percentage points in the median, but by 19 to 28 in copper, TiN and AuAl₂, and in an earlier test by 38 in VN."}, "notes": ["The spectrum is that of independent particles, without local fields or spin–orbit coupling. The free electrons' damping isn't calculated, but taken as 0.1 eV. The transitions between bands are smeared by 0.1 eV, and their lifetimes, which would smooth peaks and dips, are left out.", "A reflectance is a flat surface's at normal incidence, and the colour is that of its mirror reflection in daylight. They and ε are means over polarisations. The film is free-standing and has that mean ε, and the sunlight is AM1.5G. The sphere is far smaller than the wavelength, and a value for a range is a mean over photon energy.", "The lowest plasmon is taken as the first energy at which ε₁ rises through zero with an ε₂ under 2, or under 5 if that zero is sharp. The strongest peak of energy loss can lie far higher. Over 8 eV ε₁ often grazes zero, so the plasmon can be many eV wide, and another zero could have counted. Its energy hasn't been tested against measurement."], "structure": {"cell": {"a": 10.113, "b": 12.823, "c": 5.762}, "sites": [["Ca", "8j", 0.2272, 0.36, 0], ["Pd", "4a", 0, 0, 0.25], ["Pd", "8j", 0.092, 0.6447, 0], ["Ga", "4b", 0.5, 0, 0.25], ["Ga", "8g", 0, 0.2082, 0.25], ["Ga", "8j", 0.1684, 0.0967, 0]], "relaxed_in": "r²SCAN", "starting_structure": "a calculated one from the Open Quantum Materials Database"}, "values": {"unscreened_plasma_energy_of_free_electrons_eV": 3.7, "least_unscreened_plasma_energy_over_polarisations_eV": 3.41, "polarisation_of_plasmon_and_onset": "along c", "lowest_plasmon_eV": 12.67, "interband_onset_eV": null, "reflectance_percent": {"450 nm": 50, "550 nm": 60, "633 nm": 67, "650 nm": 67}, "permittivity_at_633_nm": {"ε1": -11, "ε2": 14}, "interband_ε2": {"0.5 eV": 82, "0.75 eV": 54, "1 eV": 43, "1.25 eV": 31, "1.5 eV": 25, "2 eV": 13, "3 eV": 8.0, "5 eV": 6.5}, "plasmonic_quality_−ε1/ε2_at_633_nm": 0.77, "colour_CIELAB": {"L*": 82, "a*": 1, "b*": 10, "C*": 10}, "sunlight_absorbed_by_an_opaque_piece_percent": 35, "daylight_through_a_10_nm_film_percent": 35, "width_of_hyperbolic_range_eV": 0.0, "absorption_of_a_small_sphere_in_water_um2_per_um3": {"400 to 700 nm": 26, "700 to 1350 nm": 4.4}, "mean_interband_ε2_from_800_to_2500_nm": 44}, "ground_state": {"method": "r²SCAN", "program": "dft", "energy_above_hull_meV_per_atom": 0, "magnetic_order": "none"}, "notes_on_the_results": {"notes": ["The free electrons' plasma energy is 3.70 eV (3.4 along a, 3.5 along b and 4.1 along c). The plasmon is given for light polarised along c, where the crystal conducts best. With the transitions between bands, the lowest plasmon lies at 12.67 eV, where that polarisation's ε₁ rises through zero and ε₂, with the free electrons' part, is 0.88.", "For light polarised along c, the ε₂ of the transitions between bands is already over 1 at 0.3 eV, the lowest energy that is looked at, so no onset is given. A clear window, in which it stays under 1 just above the plasmon, is looked for only where the plasmon lies under 5 eV.", "At 633 nm, depending on the polarisation, it reflects 69% along a, 70% along b and 61% along c, a contrast of 10 points by the unrounded values.", "The absorption of a small sphere of it in water has no strong, clear peak between 0.5 and 5 eV, but rises to 78 μm² per μm³ by 5 eV. The sphere's plasmon needs ε₁ near −3.5 and a small ε₂.", "From 3.64 eV to 4.46 eV, ε₁ is negative for one polarisation and positive for another, and that is the widest of several such stretches. But to count as hyperbolic it has to be larger in size than ε₂ in both, and no such range is 0.05 eV wide. Within that stretch it comes nearest at 3.88 eV, where ε is 0.85 + 7.4i along a, −0.03 + 6.8i along b and −2.1 + 7.3i along c."]}, "run_times": {"this_property": ["r²SCAN single point with independent-particle optics (20 atoms, 192 k-points, 96-point k-mesh for the optics, 301 bands, k·p interpolation between the k-points): 73 s on 16 vCPUs (AMD EPYC)."]}}